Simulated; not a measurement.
{"formula": "V2Au3Sb4", "space_group": "P6_3/mmc", "property": "relaxed structure and formation energy", "method": {"name": "r²SCAN", "program": "dft", "known_error": "On magnetic metals in our tests, it missed measured formation enthalpies by 0.08 eV per atom and volumes by 2% on average. Its competing phases and elements may have used any of our builds. Put on one zero, their energies agreed within 0.13 meV per atom in nine of ten, but about one magnetic run in fifty ended in another state."}, "notes": ["A learned potential took the relaxation's first steps, and DFT finished it. No distortion of lower symmetry was looked for, except any that an order of spins or orbitals brings, so the crystal may be unstable against one.", "The values with spin–orbit coupling rest on a further run, with no atom moved and the spins started along c. All the others leave it out.", "The hull is built from a list of measured and predicted phases of these elements, in the same method. Most of those were relaxed by a learned potential and then loosely by DFT, which in a few left the potential's cell as it was.", "In our tests the cohesive energies of 22 transition metals missed by 0.4 eV per atom on average, and a compound carries its elements' errors in proportion.", "The states at the Fermi level are averaged over about 0.1 eV.", "A label such as V1 counts that element's sites, in the structure's order.", "The formation energy is relative to bcc V, fcc Au and rhombohedral Sb.", "Our list of phases has no other structure of this formula, so none was compared.", "r²SCAN can give a metal moments that are too large, or that the real one lacks, and can choose the wrong order."], "caution": "Some of these results are doubtful; see the notes after them.", "values": {"formation_energy_eV_per_atom": -0.084, "energy_above_hull_meV_per_atom": 62, "cohesive_energy_eV_per_atom": 3.39, "band_gap_eV": 0.0, "states_at_fermi_level_per_eV_per_atom": 0.38, "unenhanced_sommerfeld_coefficient_mJ_per_K2_per_mol_of_atoms": 0.89, "density_g_per_cm3": 10.27, "volume_Å3_per_atom": 21.2, "magnetic_order": "ferrimagnetic", "kind_of_order_is_decided_in_this_method": true, "net_moment_μB_per_formula_unit": 0.02, "formation_energy_with_spin_orbit_eV_per_atom": -0.084, "band_gap_with_spin_orbit_eV": 0.0, "states_at_fermi_level_with_spin_orbit_per_eV_per_atom": 0.38, "dimensions_of_bonding": 3, "is_polar": false, "nearest_neighbours_Å": {"V–Sb": 2.74, "Au–Au": 2.79}, "neighbours": {"V1": "6 Sb at 2.74 Å and 2 V at 2.79 Å", "V2": "5 Sb (3 at 2.78 and 2 at 2.79 Å) and 6 Au at 2.92 Å", "Au": "2 Au at 2.79 Å, 2 V at 2.92 Å and 6 Sb (2 at 2.92 and 4 at 3.02 Å)", "Sb1": "2 V at 2.79 Å and 6 Au at 2.92 Å", "Sb2": "3 V (2 at 2.74 and 1 at 2.78 Å) and 4 Au at 3.02 Å"}, "shortest_distances_of_other_pairs_Å": {"Sb–Sb": 3.65}, "lowest_mixture_of_other_formulas": [{"formula": "AuSb2", "space_group": "Pa-3", "share_of_atoms": 0.364, "formation_energy_eV_per_atom": -0.059, "structure_is_from": "the Materials Project"}, {"formula": "V3Sb4", "space_group": "C2/m", "share_of_atoms": 0.353, "formation_energy_eV_per_atom": -0.247, "structure_is_from": "Alexandria"}, {"formula": "VAu3", "space_group": "P4/mmm", "share_of_atoms": 0.283, "formation_energy_eV_per_atom": -0.134, "structure_is_from": "Alexandria"}], "energy_above_that_mixture_meV_per_atom": 62}, "structure": {"cell": {"a": 8.891, "c": 5.574}, "sites": [["V", "2a", 0, 0, 0], ["V", "2c", "1/3", "2/3", 0.25], ["Au", "6g", 0.5, 0, 0], ["Sb", "2d", "1/3", "2/3", 0.75], ["Sb", "6h", 0.1529, 0.3058, 0.25]], "relaxed_in": "r²SCAN", "before_relaxation": {"source": "a guess, made by putting other elements into another crystal's structure, and relaxing or resizing it with learned potentials", "space_group": "P6_3/mmc", "cell": {"a": 8.82, "c": 5.543}, "sites": [["V", "2a", 0, 0, 0], ["V", "2c", "1/3", "2/3", 0.25], ["Au", "6g", 0.5, 0, 0], ["Sb", "2d", "1/3", "2/3", 0.75], ["Sb", "6h", 0.1529, 0.3058, 0.25]]}}, "notes_on_the_results": {"notes": ["The relaxed crystal is itself among the listed phases, one built by analogy with a form of V₂Cu₃Sb₄.", "In its magnetic order, a distortion shifts atoms by up to 0.03 Å, which is averaged out in the structure that is given."]}, "run_times": {"relaxation_and_ground_state": ["The learned potential PET-OMat, first guess at the structure, which DFT may not use (18 atoms): 9 s on 4 vCPUs (Intel Xeon).", "r²SCAN single point, 2 runs (18 atoms): 22 s (175 k-points, light settings) and 35 s (36 k-points, spin-polarised) on 4 vCPUs (Intel Xeon).", "r²SCAN single point, 11 runs (spin-polarised): from 5 s (18 atoms, 175 k-points, light settings) to 2.6 min (36 atoms, 126 k-points, light settings) on 16 vCPUs, summing to 9.7 min.", "r²SCAN relaxation, 3 runs (spin-polarised): from 38 s (18 atoms, 175 k-points, 4 steps) to 2.7 min (36 atoms, 100 k-points, 5 steps) on 16 vCPUs (Intel Xeon), summing to 4.0 min.", "r²SCAN single point (18 atoms, 175 k-points, spin-polarised, light settings): 87 s on 16 vCPUs (Intel Xeon).", "r²SCAN single point (18 atoms, 36 k-points, spin-polarised): 4.9 min on 4 vCPUs (Intel Xeon).", "r²SCAN single point with band energies (36 atoms, 144 k-points, bands at 38 k-points, spin-polarised): 2.0 min on 16 vCPUs (Intel Xeon).", "r²SCAN single point with density of states (36 atoms, 36 k-points, 288-point k-mesh for the density of states, spin-polarised): 90 s on 16 vCPUs (Intel Xeon).", "r²SCAN+SOC single point with density of states (36 atoms, 36 k-points, 288-point k-mesh for the density of states): 4.2 min on 16 vCPUs (Intel Xeon).", "Together these used 6.5 vCPU-hours."]}}